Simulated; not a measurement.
{"material": "amorphous SiO₂/largely crystalline HfO₂ with an oxide layer of 50% La and 50% Sm", "family": "dipole layers between amorphous silica and largely crystalline hafnia", "design": {"dopant": "La", "codopant": "Sm", "share": 50}, "added_cations_1e14_per_cm2": {"La": 3.63, "Sm": 3.63}, "method": "Learned potentials made this structure. NEP89 quenched the two films, and PET-MAD relaxed them, and then, with every mass set to 25 u, melted the middle of the stack at 5000 K, held it at 3200 K for 4.5 ps, cooled it to 1400 K in 9 ps and then to 100 K, and relaxed it. r²SCAN in our DFT code at 500 eV (PAW, Γ point, dipole correction) then relaxed it for up to 12 steps, towards 0.12 eV/Å. Atoms tagged 0 stayed where the potentials put them, and those tagged 2 moved as one body. The undoped stacks' and crystalline oxides' values were calculated beforehand in our DFT code, with the same PAW files. A threshold shift is the vacuum step of a blank, which is the same stack with a layer of HfO₂, less this stack's. The learned potential is poor for open 4f shells, so it melted Y in place of Sm, and only the DFT relaxation tells the two apart. There Sm is trivalent, with its 4f electrons held in the core, so their levels are left out of the gap.", "check_against_measurements": "This method missed its check: for six elements, differences between mean shifts were 0.32 V off, where 0.25 was allowed and predicting no change gives 0.44. That supports a large change's direction, and not its size. The other quantities are unchecked. No measured shift was compared for Sm.", "limits": "There is no silicon channel, gate metal or fixed charge, and the layer was put at the interface by hand. The potentials have no explicit long-range electrostatics. PET-MAD's energies favour large dipoles more than r²SCAN's do, so it probably exaggerates differences between layers. The slab's free faces can set its gap. The melt's height is fixed by an assumed volume for each oxide, which the added thickness mostly repeats.", "note": "This is one small glass. Its step scatters from glass to glass by 0.6 to 1.2 V, depending on the layer, so only the mean of many is a prediction. A state's shares are as our DFT code divides it among the atoms, and another division would give other shares.", "caution": "Some of these results are doubtful; see the notes after them.", "zero_of_the_shifts": "The blank only adds HfO₂ to HfO₂, which should shift nothing, yet its vacuum step lies 0.26 ± 0.05 V from that of the stack with no layer, for an unknown cause. So the zero of these shifts is unsure by about that much, and those from the blank were mostly more negative than the measured ones.", "threshold_shift_of_all_cells_V": {"mean": -0.546, "standard_error": 0.072, "cells": 128, "mean_from_the_stack_with_no_layer": -0.282}, "r2SCAN": {"vacuum_step_hafnia_less_silica_eV": -1.311, "slab_gap_eV": 4.576, "highest_filled_state_shares": {"O": 0.95, "Si": 0.0, "Hf": 0.04, "Sm": 0.0, "La": 0.0}, "lowest_empty_state_shares": {"O": 0.39, "Si": 0.0, "Hf": 0.59, "Sm": 0.0, "La": 0.01}, "threshold_shift_V": -0.151, "largest_force_left_eV_per_angstrom": 0.187, "dopants": {"La": {"effective_coordination_number": 4.95, "oxygen_bond_angstrom": 2.42, "share_of_its_oxygens_on_Si": 0.61, "share_of_its_oxygens_on_Hf": 0.56}, "Sm": {"effective_coordination_number": 5.31, "oxygen_bond_angstrom": 2.3, "share_of_its_oxygens_on_Si": 0.19, "share_of_its_oxygens_on_Hf": 0.86}}, "Si_O_Si_bridges": 40, "oxygens_on_one_Si": 16, "O_O_bonds": 0}, "structure_from_the_learned_potentials": {"cell_angstrom": [10.5, 10.5, 30.0], "elements": "O Si O O O O O O O O O O O Si Si Si O O Si Si O O O O Si Si O Si Si O Si O Si O O O O Si O Si Si O O O Si O O O O O Si O O O O O O O Si O Si O Si O O Si Si Si Si O O O Hf O O Hf Hf O O O O O O O O O O O O Hf O O O Hf O Hf O O O O O O Hf O Hf O O Hf Hf Hf O O Hf O O O Hf Hf O O O O Hf O Hf Hf O Hf O Hf O Hf O O Hf Hf O O O Hf O O O Hf O Sm Sm O La O O O O La O O La O Sm Sm O O O La", "tags": "01100111000100001100110111110001100100111000001010010110000111100011001111121122222111212221111211212221112211212222112211212122112221122211121211111111111111111111", "positions_angstrom": [[9.02, 7.674, 6.311], [9.835, 5.949, 13.856], [3.661, 9.271, 13.896], [6.569, 7.898, 8.92], [5.704, 0.952, 7.962], [6.667, 1.112, 16.505], [8.766, 10.344, 14.694], [2.489, 1.929, 9.84], [7.184, 9.766, 6.373], [5.627, 4.313, 5.745], [6.888, 3.154, 7.629], [2.236, 4.638, 10.018], [9.786, 10.264, 6.27], [10.114, 6.482, 6.649], [3.222, 9.884, 6.591], [6.782, 3.162, 6.001], [0.888, 6.331, 13.979], [3.211, 6.766, 11.111], [4.653, 4.762, 7.01], [9.652, 3.538, 6.285], [5.694, 6.172, 10.654], [0.756, 6.846, 10.752], [3.261, 10.345, 8.143], [8.759, 7.584, 10.372], [10.24, 0.461, 14.82], [5.109, 8.544, 13.952], [2.028, 10.014, 10.529], [4.703, 7.161, 11.477], [9.175, 4.836, 8.907], [6.327, 1.685, 5.51], [5.993, 0.391, 6.438], [7.269, 9.801, 10.622], [5.131, 1.243, 17.045], [0.166, 2.249, 6.144], [3.303, 5.57, 6.586], [4.989, 7.131, 13.071], [5.41, 5.811, 7.976], [2.508, 6.942, 7.003], [6.206, 9.515, 13.108], [5.398, 2.386, 11.488], [7.851, 8.656, 9.604], [2.224, 7.022, 8.595], [3.272, 8.268, 6.51], [9.987, 6.098, 8.241], [8.67, 9.215, 6.801], [1.891, 0.118, 5.969], [8.932, 6.646, 15.027], [4.352, 3.371, 7.847], [5.929, 2.705, 9.991], [10.084, 5.055, 5.838], [0.534, 0.724, 6.673], [9.702, 4.86, 10.431], [1.067, 7.062, 6.291], [0.74, 9.944, 15.616], [6.39, 2.66, 12.684], [8.748, 9.251, 8.423], [8.274, 3.358, 5.429], [9.363, 3.619, 7.868], [5.638, 2.512, 8.435], [3.948, 3.12, 11.602], [5.931, 9.841, 11.537], [9.196, 6.425, 12.473], [2.096, 6.286, 10.062], [4.597, 10.316, 5.87], [0.81, 0.624, 8.302], [6.348, 6.304, 9.176], [2.481, 3.236, 10.836], [9.728, 6.436, 10.976], [2.168, 0.381, 9.192], [7.698, 5.417, 9.171], [5.066, 0.738, 11.476], [9.606, 4.314, 14.029], [0.348, 7.648, 19.049], [7.364, 5.963, 20.455], [7.285, 8.776, 20.915], [2.007, 0.711, 24.138], [2.113, 10.283, 20.578], [1.066, 4.32, 15.788], [3.756, 7.11, 24.57], [3.756, 9.917, 24.51], [7.255, 9.919, 24.518], [7.258, 1.86, 24.569], [3.757, 4.668, 24.516], [7.282, 0.733, 20.412], [7.246, 3.432, 20.93], [9.241, 0.827, 18.642], [8.997, 4.714, 22.562], [7.392, 6.597, 17.478], [9.005, 7.436, 22.754], [9.006, 0.714, 24.14], [5.505, 9.962, 22.557], [5.576, 8.904, 18.865], [5.839, 8.172, 15.332], [5.443, 10.35, 20.378], [0.236, 8.784, 20.858], [2.007, 5.962, 24.143], [2.188, 6.748, 19.437], [8.887, 8.566, 18.861], [8.996, 9.963, 22.556], [1.889, 9.32, 18.768], [7.254, 4.67, 24.524], [5.506, 4.714, 22.561], [5.508, 0.713, 24.142], [7.381, 3.936, 16.069], [5.62, 4.676, 20.397], [3.498, 5.103, 16.575], [3.756, 1.858, 24.568], [0.257, 3.299, 23.042], [2.283, 10.07, 16.86], [0.249, 2.165, 19.016], [2.004, 4.71, 22.56], [0.41, 0.85, 20.521], [3.758, 8.548, 23.039], [2.007, 2.183, 22.751], [5.507, 7.435, 22.757], [2.004, 9.959, 22.555], [3.744, 7.841, 18.869], [8.925, 4.592, 20.491], [0.254, 9.918, 24.508], [0.257, 7.11, 24.568], [3.732, 8.768, 20.776], [9.128, 3.516, 18.721], [0.257, 8.547, 23.038], [2.379, 2.261, 14.937], [7.257, 3.304, 23.045], [8.997, 10.09, 20.344], [7.258, 7.112, 24.571], [3.757, 3.299, 23.042], [0.168, 3.462, 20.864], [0.783, 3.034, 14.05], [0.258, 1.859, 24.567], [9.005, 5.964, 24.146], [5.509, 2.186, 22.756], [10.189, 5.986, 19.853], [7.062, 7.517, 19.26], [5.508, 5.963, 24.146], [9.007, 2.187, 22.754], [0.255, 4.668, 24.513], [5.073, 6.325, 19.149], [2.566, 3.251, 16.712], [3.837, 3.9, 20.834], [2.006, 7.433, 22.753], [9.987, 1.992, 15.414], [7.256, 8.552, 23.042], [1.693, 1.342, 17.718], [1.919, 4.8, 20.308], [7.371, 2.055, 18.643], [3.105, 8.124, 16.957], [2.606, 0.303, 12.534], [0.463, 0.927, 13.421], [4.077, 0.197, 16.455], [4.582, 2.746, 16.716], [6.095, 3.88, 18.674], [9.35, 4.976, 16.717], [5.341, 1.065, 18.656], [0.299, 6.986, 17.169], [7.961, 8.516, 15.944], [1.487, 3.067, 12.115], [1.977, 6.487, 15.819], [5.678, 4.994, 16.941], [3.702, 0.86, 20.642], [4.887, 8.719, 11.016], [1.526, 3.725, 18.465], [7.592, 2.235, 14.594]]}, "structure_after_r2SCAN": {"cell_angstrom": [10.5, 10.5, 30.0], "elements": "O Si O O O O O O O O O O O Si Si Si O O Si Si O O O O Si Si O Si Si O Si O Si O O O O Si O Si Si O O O Si O O O O O Si O O O O O O O Si O Si O Si O O Si Si Si Si O O O Hf O O Hf Hf O O O O O O O O O O O O Hf O O O Hf O Hf O O O O O O Hf O Hf O O Hf Hf Hf O O Hf O O O Hf Hf O O O O Hf O Hf Hf O Hf O Hf O Hf O O Hf Hf O O O Hf O O O Hf O Sm Sm O La O O O O La O O La O Sm Sm O O O La", "tags": "01100111000100001100110111110001100100111000001010010110000111100011001111121122222111212221111211212221112211212222112211212122112221122211121211111111111111111111", "positions_angstrom": [[9.02, 7.674, 6.311], [10.073, 5.675, 13.702], [3.684, 8.741, 14.319], [6.569, 7.898, 8.92], [5.704, 0.952, 7.962], [7.177, 0.681, 16.164], [9.163, 10.032, 14.555], [2.587, 1.93, 9.693], [7.184, 9.766, 6.373], [5.627, 4.313, 5.745], [6.888, 3.154, 7.629], [2.264, 4.619, 9.904], [9.786, 10.264, 6.27], [10.114, 6.482, 6.649], [3.222, 9.884, 6.591], [6.782, 3.162, 6.001], [1.15, 5.924, 13.614], [3.181, 6.69, 11.126], [4.653, 4.762, 7.01], [9.652, 3.538, 6.285], [5.69, 6.141, 10.64], [0.75, 6.845, 10.701], [3.261, 10.345, 8.143], [8.745, 7.585, 10.415], [10.592, 0.237, 14.641], [5.242, 8.262, 14.054], [2.049, 10.044, 10.548], [4.673, 7.072, 11.471], [9.175, 4.836, 8.907], [6.327, 1.685, 5.51], [5.993, 0.391, 6.438], [7.221, 9.739, 10.685], [5.668, 0.82, 16.778], [0.166, 2.249, 6.144], [3.303, 5.57, 6.586], [4.984, 6.949, 13.056], [5.41, 5.811, 7.976], [2.508, 6.942, 7.003], [6.051, 9.433, 13.161], [5.411, 2.349, 11.485], [7.851, 8.65, 9.616], [2.224, 7.022, 8.595], [3.272, 8.268, 6.51], [9.987, 6.098, 8.241], [8.67, 9.215, 6.801], [1.891, 0.118, 5.969], [9.379, 6.379, 14.987], [4.352, 3.371, 7.847], [5.984, 2.622, 9.989], [10.084, 5.055, 5.838], [0.534, 0.724, 6.673], [9.717, 4.841, 10.414], [1.067, 7.062, 6.291], [1.284, 9.743, 15.131], [6.43, 2.584, 12.674], [8.748, 9.251, 8.423], [8.274, 3.358, 5.429], [9.363, 3.619, 7.868], [5.638, 2.512, 8.435], [4.011, 3.174, 11.501], [5.864, 9.785, 11.571], [9.262, 6.313, 12.474], [2.086, 6.245, 10.03], [4.597, 10.316, 5.87], [0.81, 0.624, 8.302], [6.348, 6.304, 9.176], [2.56, 3.205, 10.703], [9.733, 6.418, 10.958], [2.168, 0.381, 9.192], [7.698, 5.417, 9.171], [5.032, 0.696, 11.512], [9.812, 4.038, 13.853], [1.013, 7.282, 18.728], [8.042, 5.533, 20.239], [8.005, 8.385, 20.688], [2.726, 0.308, 23.878], [2.791, 9.858, 20.302], [1.553, 3.999, 15.489], [4.475, 6.706, 24.31], [4.475, 9.513, 24.251], [7.974, 9.515, 24.259], [7.977, 1.457, 24.309], [4.476, 4.264, 24.256], [7.956, 0.318, 20.07], [7.978, 3.02, 20.653], [9.94, 0.341, 18.308], [9.715, 4.31, 22.302], [7.988, 6.249, 17.299], [9.724, 7.032, 22.495], [9.724, 0.31, 23.881], [6.224, 9.558, 22.297], [6.257, 8.471, 18.63], [6.231, 7.756, 15.202], [6.106, 9.964, 20.108], [0.926, 8.387, 20.575], [2.726, 5.558, 23.883], [2.793, 6.412, 19.265], [9.522, 8.18, 18.608], [9.714, 9.559, 22.297], [2.575, 8.954, 18.449], [7.973, 4.266, 24.264], [6.224, 4.31, 22.302], [6.226, 0.309, 23.882], [7.985, 3.495, 16.022], [6.331, 4.244, 20.158], [4.045, 4.638, 16.066], [4.475, 1.454, 24.309], [0.976, 2.895, 22.783], [2.878, 9.516, 16.408], [0.943, 1.675, 18.602], [2.723, 4.306, 22.3], [1.123, 0.479, 20.192], [4.477, 8.144, 22.78], [2.726, 1.78, 22.491], [6.226, 7.031, 22.497], [2.723, 9.555, 22.296], [4.39, 7.444, 18.643], [9.644, 4.152, 20.218], [0.973, 9.514, 24.248], [0.976, 6.706, 24.309], [4.422, 8.382, 20.534], [9.85, 3.065, 18.456], [0.976, 8.143, 22.779], [2.773, 1.915, 14.422], [7.975, 2.9, 22.786], [9.673, 9.704, 20.065], [7.977, 6.708, 24.311], [4.476, 2.895, 22.782], [0.88, 3.099, 20.603], [1.047, 2.844, 13.83], [0.977, 1.455, 24.308], [9.724, 5.56, 23.886], [6.228, 1.782, 22.497], [10.681, 5.558, 19.227], [7.743, 7.11, 19.094], [6.226, 5.559, 23.887], [9.726, 1.783, 22.495], [0.974, 4.264, 24.254], [5.656, 5.878, 18.967], [3.112, 2.818, 16.254], [4.584, 3.394, 20.633], [2.725, 7.029, 22.493], [10.397, 1.718, 15.338], [7.975, 8.149, 22.783], [2.282, 0.872, 17.223], [2.7, 4.333, 19.974], [8.034, 1.67, 18.192], [3.786, 7.622, 16.756], [2.661, -0.076, 12.658], [0.565, 0.816, 13.164], [4.65, -0.246, 16.177], [5.105, 2.304, 16.416], [6.64, 3.444, 18.428], [9.984, 4.739, 16.646], [5.932, 0.621, 18.365], [1.046, 6.787, 16.812], [8.346, 8.263, 15.832], [1.514, 3.04, 11.91], [2.634, 6.184, 15.268], [6.225, 4.7, 16.704], [4.366, 0.452, 20.389], [4.805, 8.659, 11.08], [2.222, 3.249, 18.079], [7.982, 2.051, 14.332]]}, "notes_on_the_results": {"known_limit": "Where our DFT code holds a lanthanide's 4f shell in the core, it uses pslibrary's PAW files with an added f projector. That projector was set by agreement with VASP, so a repeat in VASP isn't wholly independent. "}, "run_times": ["melt and quench of 2 cells with the learned potential PET-MAD, 64 runs (164 atoms): 2,513 to 6,662 s each on 4 vCPUs (AMD EPYC, Intel Xeon).", "r²SCAN relaxation in our DFT code, 128 runs (164 atoms): 166 to 1,082 s each on 16 vCPUs (AMD EPYC, Intel Xeon).", "HSE06 single point in our DFT code, 4 runs (164 atoms): 564 to 1,004 s each on 16 vCPUs (AMD EPYC, Intel Xeon)."]}